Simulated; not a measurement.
{"formula": "PuH2Br6", "space_group": "C2/c", "property": "electric field gradients and quadrupole couplings", "method": {"name": "r²SCAN+rVV10", "program": "dft", "known_error": "In our tests on 74 crystals, none a known magnet or with a U, 83 quadrupole couplings lay typically 10% from the measured ones, but small ones can be far off, and in four salts with nearly degenerate d orbitals Fe's Mössbauer splittings were mostly 1.6 to 3 times too large."}, "notes": ["The gradients are for atoms at rest. Vzz is the tensor's principal value of largest size. A coupling is the size of eQVzz/h, for the isotope's tabulated quadrupole moment Q (Stone, IAEA, INDC(NDS)-0833, 2021). A site's number counts its element's sites in the structure's order.", "Spin–orbit coupling is left out, which can move the gradients at and beside Pu. In our tests it moved some heavy elements' by next to nothing, and Bi's in Bi₂Se₃ by over half.", "The gradients are those of the magnetic state, whose order, uneven filling of the orbitals or slight distortion can give a site a gradient or an asymmetry that the structure's symmetry forbids. Where it makes a site's atoms differ, the largest is given. An NQR line leaves out the hyperfine field of that order, which would split it.", "Our tests had no ²H.", "The remaining notes are on the crystal's structure and ground state.", "A partly filled 5f shell has several states in r²SCAN, and a calculation can end in one that is up to 0.1 eV per atom above the lowest, with another gap and another ranking of the magnetic orders.", "r²SCAN puts the filled 5f levels of plutonium too high and the empty ones too low, so the real gap may be much wider than r²SCAN's, as it was by 1.5 to 2 eV in our tests of three dioxides.", "r²SCAN+rVV10 can choose the wrong magnetic order, or give one to a crystal that really has none."], "caution": "Some of these results are doubtful; see the notes after them.", "values": {"sites": {"Pu": {"Vzz_1e21_V_per_m2": null}, "H": {"Vzz_1e21_V_per_m2": 1.84, "asymmetry": 0.01, "isotope": "2H", "quadrupole_coupling_size_MHz": 0.127, "highest_NQR_line_MHz": 0.096}, "Br1": {"Vzz_1e21_V_per_m2": -14.1, "asymmetry": 0.45, "Vzz_axis": "at 85° to its shortest bond (to Pu)", "isotope": "79Br", "quadrupole_coupling_size_MHz": 106, "highest_NQR_line_MHz": 54.6}, "Br2": {"Vzz_1e21_V_per_m2": 12.0, "asymmetry": 0.08, "Vzz_axis": "at 22° to its shortest bond (to Pu)", "isotope": "79Br", "quadrupole_coupling_size_MHz": 89.7, "highest_NQR_line_MHz": 44.9}, "Br3": {"Vzz_1e21_V_per_m2": 64.7, "asymmetry": 0.1, "Vzz_axis": "towards a neighbouring H", "isotope": "79Br", "quadrupole_coupling_size_MHz": 483, "highest_NQR_line_MHz": 242}}}, "structure": {"cell": {"a": 13.103, "b": 11.801, "c": 6.747, "beta": 97.12}, "sites": [["Pu", "4e", 0, 0.1128, 0.25], ["H", "8f", 0.1214, 0.5238, -0.0411], ["Br", "8f", 0.1189, 0.0715, 0.6198], ["Br", "8f", 0.1275, 0.2605, 0.1186], ["Br", "8f", 0.1293, 0.4065, 0.6348]], "relaxed_in": "r²SCAN+rVV10", "starting_structure": "a calculated one from the Alexandria database"}, "ground_state": {"method": "r²SCAN+rVV10", "program": "dft", "energy_above_hull_meV_per_atom": 36, "magnetic_order": "antiferromagnetic", "kind_of_order_is_decided_in_this_method": false}, "notes_on_the_results": {"notes": ["In 10²¹ V/m², Vzz comes out as +13.6 (asymmetry 0.84) at Pu. That isn't given as a value, since the f shell may be partly filled, and this calculation can't be relied on for which of its orbitals are filled.", "By Löwdin's projections, Br1's p orbital along the axis of Vzz holds 1.80 electrons, and the two across it 1.69 each on average; Br2's p orbital along the axis of Vzz holds 1.66 electrons, and the two across it 1.78 each on average; Br3's p orbital along the axis of Vzz holds 1.31 electrons, and the two across it 1.96 each on average. These counts move charge from anions to cations, so they compare only between sites with like neighbours, and to about 0.03 electron. In our tests such counts followed large changes of a gradient, but not always those of about 10%.", "Where the asymmetry is near 1, Vzz's sign and axis say little.", "The remaining notes are on the crystal's structure and ground state.", "The ground state's moments on plutonium are the spins alone, without the orbital moments that spin–orbit coupling brings. The real moments on plutonium, and their order, may be quite different, or they may vanish.", "The magnetic order is undecided, since the lowest states are too close to rank with confidence."]}, "run_times": {"this_property": ["r²SCAN+rVV10 single point with electric field gradients (36 atoms, 48 k-points, spin-polarised): 2.8 min on 16 vCPUs (Intel Xeon).", "r²SCAN+rVV10 single point (36 atoms, 48 k-points, spin-polarised): 2.7 min on 16 vCPUs (Intel Xeon).", "Together these used 88 vCPU-minutes."]}}